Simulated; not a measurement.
{"formula": "Ba3P2O", "space_group": "Pbam", "property": "band gap under pressure", "method": {"name": "r²SCAN+rVV10, from cells of slightly less and more volume with the shape and atoms relaxed, at 0 K", "program": "dft", "known_error": "In our tests of r²SCAN on nine mostly stiff crystals without moments, the gap's dE/d ln V was on average 1.0 eV from the measured one and its dE/dP 7 meV per GPa, though a soft crystal's error per GPa can be many times that."}, "caution": "Some of these results are doubtful; see the notes after them.", "values": {"gap_slope_with_pressure_meV_per_GPa": null, "gap_slope_with_log_volume_eV": null, "least_direct_gap_slope_with_log_volume_eV": null, "hydrostatic_bulk_modulus_GPa": 42.4}, "structure": {"cell": {"a": 11.266, "b": 11.322, "c": 5}, "sites": [["Ba", "4g", 0.016, 0.1792, 0], ["Ba", "4g", 0.179, 0.505, 0], ["Ba", "4h", 0.2308, 0.756, 0.5], ["P", "4h", 0.0157, 0.4023, 0.5], ["P", "4h", 0.0985, 1.0133, 0.5], ["O", "4g", 0.2461, 0.2287, 0]], "relaxed_in": "r²SCAN+rVV10", "starting_structure": "a guess, made by putting other elements into another crystal's structure, and relaxing or resizing it with learned potentials"}, "ground_state": {"method": "r²SCAN+rVV10", "program": "dft", "energy_above_hull_meV_per_atom": 0, "band_gap_eV": 0.72, "magnetic_order": "none"}, "notes_on_the_results": {"notes": ["With 2% less and more volume (steps of 0.02 in ln V), and the shape and atoms relaxed, the pressure changes by +0.90 and −0.80 GPa, which is a bulk modulus of 42.4 GPa. Each 1% of volume changes a by 0.47%, b by 0.47% and c by 0.07%.", "The r²SCAN+rVV10 gap changes by +4 meV when squeezed and by +23 meV when stretched. Those make no single slope. The squeezed side alone gives a dE/d ln V of −0.20 eV and the stretched side 1.15, and neither counts as a result.", "The least direct gap changes by +4 meV when squeezed and by +23 meV when stretched. Those make no single slope. The squeezed side alone gives a dE/d ln V of −0.20 eV and the stretched side 1.15, and neither counts as a result.", "The remaining notes are on the crystal's structure and ground state.", "At its size, the gap in r²SCAN+rVV10 is typically 20 to 40% too narrow, by our tests, and can be under half the real one."]}, "run_times": {"this_property": ["r²SCAN+rVV10 relaxation in a fixed cell, 8 runs (24 atoms, 72 k-points): from 21 s (3 steps) to 44 s (5 steps) on 16 vCPUs (AMD EPYC), summing to 3.9 min.", "r²SCAN+rVV10 single point with band energies, 3 runs (24 atoms, bands at 14 k-points): from 14 s (32 k-points) to 16 s (40 k-points) on 16 vCPUs (AMD EPYC), summing to 45 s.", "Together these used 74 vCPU-minutes."]}}